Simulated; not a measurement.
{"formula": "Mn6Si2B", "space_group": "P-62m", "property": "plasma frequency and Fermi velocity", "method": {"name": "r²SCAN", "program": "The DFT code and BoltzTraP2 26.3.1", "known_error": "In our tests on 28 metals, its plasma frequencies missed the measured ones by 13% in the median and were mostly too high, most of all in the magnets Fe and FeSn, at 1.7 and 2.6 times the measured."}, "notes": ["BoltzTraP2 interpolated the bands from 176 irreducible k-points. The sums over the Fermi surface are at 300 K, without spin–orbit coupling. The plasma frequency is Drude's, unscreened. All electrons are taken to have one mean free path λ, which isn't calculated. Correlations that make electrons heavier are left out.", "These are the figures of the magnetic order that is given, and can change much with that order.", "The remaining notes are on the crystal's structure and ground state.", "r²SCAN can give a metal moments that are too large, or that the real one lacks, and can choose the wrong order.", "r²SCAN's large moments on Mn made several metals' volumes over 5% too large in our tests."], "values": {"plasma_frequency_eV": 3.9, "rms_fermi_velocity_1e5_m_per_s": 3.96, "resistivity_times_mean_free_path_1e-16_ohm_m2": 13.3, "lowest_plasma_frequency_eV": 3.05, "highest_plasma_frequency_eV": 5.19, "resistivity_times_mean_free_path_along_best_axis_1e-16_ohm_m2": 7.19, "resistivity_times_mean_free_path_along_worst_axis_1e-16_ohm_m2": 23.3, "spin_polarisation_of_current_percent": 35}, "structure": {"cell": {"a": 6.371, "c": 3.061}, "sites": [["Mn", "3f", 0.2411, 0, 0], ["Mn", "3g", 0.6031, 0, 0.5], ["Si", "2c", "1/3", "2/3", 0], ["B", "1b", 0, 0, 0.5]], "relaxed_in": "r²SCAN", "starting_structure": "a calculated one from the Alexandria database"}, "ground_state": {"method": "r²SCAN", "program": "dft", "energy_above_hull_meV_per_atom": 38, "magnetic_order": "ferromagnetic"}, "notes_on_the_results": {"notes": ["The plasma frequency is 3.05 eV in the ab plane and 5.19 along c, with a root mean square of 3.90.", "The resistivity times λ is 23.3 × 10⁻¹⁶ Ω m² in the ab plane and 7.19 along c, with a harmonic mean of 13.3.", "The mean plasma frequency is 3.20 eV for the majority spin and 2.22 eV for the minority spin, which add in squares. In these sums the two spins have 0.22 and 0.22 states per eV and atom, with root-mean-square velocities of 4.59 and 3.19 × 10⁵ m/s. With one relaxation time, the current's spin polarisation is 35%, in favour of the majority spin."]}, "run_times": {"this_property": ["r²SCAN single point with band energies, 3 runs (9 atoms, 1,024 k-points, spin-polarised): from 14 s (bands at 80 k-points) to 20 s (bands at 320 k-points) on 16 vCPUs (AMD EPYC), summing to 53 s.", "BoltzTraP2, band interpolation and Boltzmann transport, 2 runs (9 atoms, 14 bands): 7 s (80 irreducible k-points) and 8 s (176 irreducible k-points) on 4 vCPUs (AMD EPYC).", "Together these used 15 vCPU-minutes."]}}